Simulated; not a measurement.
{"material": "amorphous Nb₃₆Ti₃₆Ta₂₈ oxide", "nominal_atomic_percent": {"Nb": 10.84, "O": 69.88, "Ta": 8.43, "Ti": 10.84}, "how_its_cells_were_made": "The learned potential PET-MAD-S 1.6 cooled 6 melts of about 102 atoms (starting temperature 4000 to 4500 K) at 88 to 99 K/ps, with its pressure corrected to DFT's, to 45% of their starting temperature, and then to 300 K in a few ps. VASP, in r²SCAN+rVV10 without spin, then relaxed each glass's atoms and volume at 0 K. Springs kept the hot anions from pairing. So fast a quench leaves more disorder than a real glass has, and the composition may really crystallise or unmix.", "cell": "Number 6 of 6. One cell's values scatter about the glass's.", "atoms_in_the_cell": {"Nb": 11, "O": 72, "Ta": 9, "Ti": 11}, "structure": {"method": "A learned potential's quench, last relaxed in r²SCAN+rVV10 by our DFT code.", "cubic_cell_side_angstrom": 11.138, "positions_angstrom": {"Nb": [[4.47, 0.81, 7.39], [11.06, 3.38, 10.49], [3.0, 2.1, 1.32], [1.18, 1.05, 7.95], [6.79, 10.92, 10.31], [6.93, 2.46, 5.99], [1.84, 7.39, 2.49], [9.39, 9.16, 1.09], [8.11, 7.91, 8.28], [9.33, 3.26, 3.38], [1.87, 9.74, 5.01]], "O": [[11.01, 7.3, 3.31], [1.0, 4.74, 9.97], [0.16, 5.25, 6.44], [7.38, 9.46, 8.98], [8.06, 6.88, 9.91], [0.34, 8.61, 5.76], [0.7, 2.7, 7.2], [9.19, 4.69, 5.22], [8.35, 10.4, 0.2], [10.87, 10.67, 1.32], [8.45, 2.91, 6.96], [9.25, 9.36, 2.99], [10.93, 4.39, 3.49], [7.69, 0.79, 5.74], [8.12, 7.77, 1.18], [5.79, 8.54, 4.29], [1.38, 3.02, 0.56], [2.45, 0.38, 0.45], [5.31, 0.07, 9.02], [6.1, 3.29, 1.51], [10.44, 0.48, 7.15], [10.24, 2.44, 1.84], [2.83, 1.52, 6.63], [1.53, 9.13, 3.29], [0.34, 1.74, 9.55], [2.98, 0.71, 8.85], [9.35, 7.1, 5.19], [1.42, 5.75, 1.56], [9.18, 1.14, 3.52], [5.08, 10.47, 6.44], [9.31, 9.83, 5.86], [2.47, 3.51, 4.7], [6.97, 7.69, 6.69], [3.38, 6.1, 10.6], [7.04, 1.63, 10.47], [10.23, 2.42, 5.23], [4.58, 3.7, 9.63], [2.84, 0.08, 4.47], [1.84, 7.6, 9.18], [5.98, 6.11, 2.01], [1.58, 1.57, 2.78], [6.96, 6.01, 4.28], [11.11, 10.96, 4.36], [9.95, 3.87, 8.72], [9.86, 8.4, 8.09], [5.51, 7.82, 10.78], [3.28, 9.35, 10.2], [7.26, 3.08, 4.2], [1.46, 10.54, 6.81], [6.92, 5.01, 11.0], [3.7, 4.54, 6.85], [0.55, 10.23, 9.02], [3.57, 3.92, 1.18], [4.43, 8.32, 7.91], [1.82, 8.31, 0.89], [10.6, 8.42, 10.97], [7.01, 3.81, 9.0], [5.47, 10.5, 0.31], [3.27, 8.75, 5.55], [5.66, 2.29, 7.59], [4.58, 6.69, 5.48], [5.25, 6.15, 8.68], [4.14, 1.9, 2.82], [4.72, 4.76, 3.87], [8.53, 5.86, 7.74], [9.46, 4.29, 11.02], [5.02, 1.8, 5.35], [3.66, 7.25, 2.83], [4.45, 1.76, 0.04], [8.31, 4.46, 2.48], [6.5, 4.56, 6.46], [1.81, 6.12, 4.48]], "Ta": [[1.23, 8.9, 10.25], [10.26, 3.69, 6.8], [10.96, 5.86, 4.63], [11.0, 0.79, 2.63], [8.38, 4.93, 9.53], [5.19, 4.46, 8.0], [4.04, 7.55, 9.62], [5.1, 8.51, 6.13], [3.35, 1.87, 4.54]], "Ti": [[3.83, 0.03, 10.5], [2.3, 4.88, 0.28], [6.76, 6.75, 0.47], [5.3, 6.92, 3.69], [9.96, 8.69, 4.51], [6.4, 4.35, 2.88], [5.94, 3.14, 10.79], [7.78, 5.89, 5.82], [3.34, 5.1, 5.08], [10.84, 9.75, 7.2], [9.52, 0.61, 5.34]]}}, "density": {"method": "The volume that VASP's r²SCAN+rVV10 gave after the learned potential's quench.", "known_error": "It was 4% from the measured density (root mean square) in 45 oxide glasses and dense films.", "g_per_cm3": 5.2}, "thermal_conductivity": {"method": "Calculated by the harmonic theory of Allen and Feldman, in r²SCAN+rVV10 without spin, by our plane-wave PAW DFT code. That relaxed the cell's atoms again at its volume, to 0.003 eV/Å, and found its force constants by perturbation theory, at 500 eV and Γ. They were interpolated to 4×4×4 wavevectors, with the long-ranged forces of the Born charges. A mode's diffusivity sums its couplings to the others by the heat flux, and we gave that sum's delta function a Gaussian's standard deviation of 1.1 meV, which is four spacings of the lower half of the modes. The modes have Bose–Einstein statistics, and the structure is frozen at every temperature. Anharmonicity, the long free paths of sound waves, any electrons' heat and a film's interfaces are left out.", "known_error": "It usually reads low, and it failed its check on films. For about 55 bulk oxide glasses at room temperature, it gave a median 0.8 of the measured value, and 0.65 to 1.1 for eight in ten. About a quarter of those were measured as diffusivities, which we multiplied by our own heat capacities. For 19 oxide and nitride films the median was 0.8 too, but that range was 0.5 to 1.6, and it predicted the changes between one laboratory's films no better than assuming none. In–Zn and In–Ga–Zn oxides read 0.45 to 0.75, and no oxide of Hf or Zr could be checked. Other temperatures are nearly unchecked, and the cold values can be much lower still, as Si₃N₄'s was at 100 K.", "cautions": ["Some of these results are doubtful; see the notes after them."], "at_300_k_w_per_m_k": 0.78, "along_x_y_and_z_at_300_k_w_per_m_k": [0.758, 0.794, 0.79], "by_temperature_w_per_m_k": {"100 K": 0.377, "150 K": 0.53, "200 K": 0.642, "250 K": 0.722, "300 K": 0.78, "400 K": 0.855, "500 K": 0.898, "600 K": 0.925}, "notes_on_the_results": {"cautions": ["In this cell, some interpolated modes away from Γ are imaginary, and are left out."]}}, "dielectric_response": {"method": "Perturbation theory in r²SCAN+rVV10 by our DFT code, on a shifted 2×2×2 mesh, with the ions' part from the harmonic modes at Γ. One soft mode can dominate that part in a cell.", "known_error": "These weren't themselves checked against measurements. In 356 oxide cells both constants were a median 2% above those of a method in VASP, whose static constant erred by about 25% against measured oxides. That one was 1.6 to 1.8 times too high for five of nine films with much La or Zr, and only 0.4 to 0.6 of the four highest measured constants, those of Nb₂O₅, SrTa₂O₆, LaLuO₃ and a bismuth borate.", "electronic_dielectric_constant": 4.77, "static_dielectric_constant": 23.8, "mean_born_charges_e": {"Nb": 6.31, "O": -2.55, "Ta": 6.27, "Ti": 5.27}}, "run_times": ["r²SCAN+rVV10 relaxation, perturbation theory with a field and Allen–Feldman sums in our DFT code (103 atoms): 759 s on 16 vCPUs (AMD EPYC)."]}